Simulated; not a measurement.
{"formula": "CoCrSe2", "space_group": "Pmm2", "property": "electric field gradients and quadrupole couplings", "method": {"name": "r²SCAN+rVV10", "program": "dft", "known_error": "In our tests on 74 crystals, none a known magnet or with a U, 83 quadrupole couplings lay typically 10% from the measured ones, but small ones can be far off, and in four salts with nearly degenerate d orbitals Fe's Mössbauer splittings were mostly 1.6 to 3 times too large."}, "notes": ["The gradients are for atoms at rest. Vzz is the tensor's principal value of largest size. A coupling is the size of eQVzz/h, for the isotope's tabulated quadrupole moment Q (Stone, IAEA, INDC(NDS)-0833, 2021). A site's number counts its element's sites in the structure's order.", "The gradients are those of the magnetic state, whose order, uneven filling of the orbitals or slight distortion can give a site a gradient or an asymmetry that the structure's symmetry forbids. Where it makes a site's atoms differ, the largest is given. An NQR line leaves out the hyperfine field of that order, which would split it.", "The remaining notes are on the crystal's structure and ground state.", "Without a U, r²SCAN+rVV10 can turn an insulating sulfide or selenide with moments into a metal, as r²SCAN did GaV₄S₈ in our tests, though most such metals had no gap in HSE06 either.", "r²SCAN+rVV10 can give a metal moments that are too large, or that the real one lacks, and can choose the wrong order.", "r²SCAN puts the magnetic metals Cr, Fe and Co too low in energy beside many of their compounds, so this crystal's energy above the hull may be too high."], "caution": "Some of these results are doubtful; see the notes after them.", "values": {"sites": {"Co": {"Vzz_1e21_V_per_m2": 1.49, "asymmetry": 0.08, "Vzz_axis": "along a", "isotope": "59Co", "quadrupole_coupling_size_MHz": 15.1, "highest_NQR_line_MHz": 3.24}, "Cr": {"Vzz_1e21_V_per_m2": 2.46, "asymmetry": 0.05, "isotope": "53Cr", "quadrupole_coupling_size_MHz": 8.93, "highest_NQR_line_MHz": 4.47}, "Se1": {"Vzz_1e21_V_per_m2": 6.53, "asymmetry": 0.51}, "Se2": {"Vzz_1e21_V_per_m2": 5.89, "asymmetry": 0.65}}}, "structure": {"cell": {"a": 3.852, "b": 3.874, "c": 5.521}, "sites": [["Co", "1a", 0, 0, 0], ["Cr", "1d", 0.5, 0.5, 0.0043], ["Se", "1b", 0, 0.5, 0.7425], ["Se", "1c", 0.5, 0, 0.264]], "relaxed_in": "r²SCAN+rVV10", "starting_structure": "a calculated one from the Alexandria database"}, "ground_state": {"method": "r²SCAN+rVV10", "program": "dft", "energy_above_hull_meV_per_atom": 179, "magnetic_order": "antiferromagnetic"}, "notes_on_the_results": {"notes": ["At Co, a coarser mesh of k-points changes the gradient by 7%.", "By Löwdin's projections, Co's d orbitals hold 7.77 electrons, and dxy + dx²−y² − (dxz + dyz)/2 − dz² is +0.09, with z along the axis of Vzz. These counts move charge from anions to cations, so they compare only between sites with like neighbours, and to about 0.03 electron. A positive imbalance makes Vzz more positive, but uneven p orbitals, which aren't counted, often outweigh it.", "At Cr, Se1 and Se2, a coarser mesh of k-points may change the gradient by up to a quarter, or by 0.04 × 10²¹ V/m² where it is small.", "The remaining notes are on the crystal's structure and ground state.", "The crystal's structure is within 0.1 Å of space group P-4m2.", "The crystal's relaxation began in space group Pm with 4 atoms in the primitive cell, and ended within 0.03 Å of the higher symmetry of space group Pmm2."]}, "run_times": {"this_property": ["r²SCAN+rVV10 single point with electric field gradients, 2 runs (8 atoms, spin-polarised): 61 s (1,152 k-points) and 2.3 min (2,400 k-points) on 16 vCPUs (AMD EPYC).", "r²SCAN+rVV10 single point (8 atoms, 1,350 k-points, spin-polarised): 90 s on 16 vCPUs (AMD EPYC).", "Together these used 77 vCPU-minutes."]}}